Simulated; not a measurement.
{"formula": "Ba5Sb2", "space_group": "C2/c", "property": "electric field gradients and quadrupole couplings", "method": {"name": "r²SCAN+rVV10", "program": "dft", "known_error": "In our tests on 74 crystals, none a known magnet or with a U, 83 quadrupole couplings lay typically 10% from the measured ones, but small ones can be far off, and in four salts with nearly degenerate d orbitals Fe's Mössbauer splittings were mostly 1.6 to 3 times too large."}, "notes": ["The gradients are for atoms at rest. Vzz is the tensor's principal value of largest size. A coupling is the size of eQVzz/h, for the isotope's tabulated quadrupole moment Q (Stone, IAEA, INDC(NDS)-0833, 2021). A site's number counts its element's sites in the structure's order.", "Spin–orbit coupling is left out, which can move the gradients at and beside Sb. In our tests it moved some heavy elements' by next to nothing, and Bi's in Bi₂Se₃ by over half.", "The remaining notes are on the crystal's structure and ground state.", "r²SCAN+rVV10 can choose the wrong magnetic order, or give one to a crystal that really has none."], "caution": "Some of these results are doubtful; see the notes after them.", "values": {"sites": {"Ba1": {"Vzz_1e21_V_per_m2": 7.4, "asymmetry": 0.98, "isotope": "137Ba", "quadrupole_coupling_size_MHz": 42.2, "highest_NQR_line_MHz": 24.3}, "Ba2": {"Vzz_1e21_V_per_m2": -9.84, "asymmetry": 0.71, "isotope": "137Ba", "quadrupole_coupling_size_MHz": 56.2, "highest_NQR_line_MHz": 30.4}, "Ba3": {"Vzz_1e21_V_per_m2": 8.5, "asymmetry": 0.4, "isotope": "137Ba", "quadrupole_coupling_size_MHz": 48.5, "highest_NQR_line_MHz": 24.9}, "Sb": {"Vzz_1e21_V_per_m2": 6.34, "asymmetry": 0.81, "isotope": "121Sb", "quadrupole_coupling_size_MHz": 83.3, "highest_NQR_line_MHz": 22.7}}}, "structure": {"cell": {"a": 18.626, "b": 7.759, "c": 9.26, "beta": 97.64}, "sites": [["Ba", "4e", 0, 0.1036, 0.25], ["Ba", "8f", 0.088, 0.3864, 0.9247], ["Ba", "8f", 0.2219, 0.0828, 0.3206], ["Sb", "8f", 0.1067, 0.1888, 0.5869]], "relaxed_in": "r²SCAN+rVV10", "starting_structure": "a calculated one from the Alexandria database"}, "ground_state": {"method": "r²SCAN+rVV10", "program": "dft", "energy_above_hull_meV_per_atom": 25, "magnetic_order": "ferrimagnetic", "kind_of_order_is_decided_in_this_method": false}, "notes_on_the_results": {"notes": ["By Löwdin's projections, Sb's p orbital along the axis of Vzz holds 1.30 electrons, and the two across it 1.33 each on average. These counts move charge from anions to cations, so they compare only between sites with like neighbours, and to about 0.03 electron. In our tests an imbalance of under 0.2 electron followed the gradient poorly.", "The gradients are those of the magnetic state, whose order, uneven filling of the orbitals or slight distortion can give a site a gradient or an asymmetry that the structure's symmetry forbids. Where it makes a site's atoms differ, the largest is given. Vzz runs from +6.04 to +6.34 at Sb, from −9.84 to −9.07 at Ba2 and from +6.72 to +8.50 at Ba3. An NQR line leaves out the hyperfine field of that order, which would split it.", "Where the asymmetry is near 1, Vzz's sign and axis say little.", "The remaining notes are on the crystal's structure and ground state.", "The magnetic order is undecided, since a rougher run with opposed spins, which are slight within the atomic spheres, ended near or below parallel spins and wasn't followed up.", "In its magnetic order, a distortion shifts atoms by up to 0.04 Å, which is averaged out in the structure that is given.", "In r²SCAN+rVV10, a gap as narrow as this crystal's is often half the real one, or less."]}, "run_times": {"this_property": ["r²SCAN+rVV10 single point with electric field gradients (14 atoms, 60 k-points, spin-polarised): 10 min on 16 vCPUs (AMD EPYC).", "r²SCAN+rVV10 single point (14 atoms, 60 k-points, spin-polarised): 7.9 min on 16 vCPUs (AMD EPYC).", "Together these used 4.8 vCPU-hours."]}}